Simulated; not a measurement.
{"film": "amorphous In₂O₃", "defect": "one added H", "method": "Plane-wave PAW DFT in VASP 6.6.1, with the potentials In_d, Ga_d_GW, Zn, O and H, at 450 eV, in a periodic amorphous cell of about 72 metal atoms, made self-consistent at the one k-point (¼, ¼, ¼). Each run begins with a rough one in PBEsol, which in a charged cell gives a BRMIX warning, as it starts from neutral atoms. Every run is a single point at a structure that r²SCAN relaxed in our DFT code, in a cell that a learned potential had quenched. A defect's structure is a minimum from a search about one site. It needn't be the lowest there, nor its charge the stable one. The cell has one defect for about 100 O, and a uniform background cancels any charge. Its O are matched to the perfect film's by the least movement, which also names any vacant site, and a distance from the defect is from the nearest of that site and its H. r²SCAN and LAK are meta-GGAs, and HSE06 is a screened hybrid. A quadrupole coupling, as NMR sees it, is C_Q = eQV_zz/h, where V_zz is the largest principal value in size of the electric field gradient at the nucleus, with the atoms at rest and no spin. η is that tensor's asymmetry, from 0 to 1, and near 1 the sign of C_Q means little. Q is 2.85783 for ²H, −25.58 for ¹⁷O, 772 for ¹¹⁵In, 107 for ⁷¹Ga and 122 for ⁶⁷Zn, in mb (Pyykkö, Mol. Phys. 116, 1328, 2018), the last good to 8%. The cores are frozen, so their polarisation is left out. The atoms described are any H, any hydroxyl's O, the nearest metal to any H on metal and, where electrons are trapped, the nearby metal or pair of metals whose spheres gain most s electrons in r²SCAN. Beside an H, those must also match the metals that hold the electrons in our DFT code. If that leaves no O or no metal, the most changed one is added, which is that within 4 Å whose 1s level the defect moves most, up or down. In, Ga and Zn count as bonded to O within 2.65, 2.35 and 2.5 Å, and to H within 2.45, 2.2 and 2.25, and H to O within 1.3.", "film's_making": "The film is modelled by 7 cubic, periodic and stoichiometric cells of 180 atoms, with no surface and no hydrogen of their own. A learned potential cooled each from a melt, at 30 K/ps from 1,900 to 700 K, at no pressure. Most compositions were cooled more slowly, but those like this one then tend to crystallise. 5 more of this film's cells were dropped for beginning to crystallise. r²SCAN relaxed the cells to zero pressure, though a cube keeps a shear stress of about 1 GPa, and aged them: it put a vacancy (neutral, and +2) or a proton at each O, or a hydride beside each metal atom, relaxed, undid that and relaxed again, and kept any form that was over 0.04 eV lower with no O–O or metal–metal bond. A wider search can still find lower ones. A sputtered or ALD film isn't made so, and its structure may differ.", "known_errors": "Against PySCF's r²SCAN with all electrons in 11 small molecules, the gradients at In, Ga and Zn were on average 10 to 12% too small with the usual potentials, and 2 to 4% with semicore ones, which free the next s and p shells. With either they were about 4% too small at O, and 3% too large at H. In four cells of amorphous InGaZnO₄, semicore potentials raised In's by 10%, Ga's by 9% and Zn's by 4%. No value here is corrected for that. In five defects' cells with the usual potentials, a cutoff of 600 eV or four k-points moved an element's in r²SCAN by under 1% on average. No larger cell was tried, and no second code has repeated a film.", "lab_check": "Against seven measured couplings of Zn, Ga and O in crystalline oxides and hydroxides, r²SCAN's median miss was 20%, which misses our bar of 15%, LAK's 20% and HSE06's 18%. r²SCAN's were 20 to 26% too small at three Ga, 43% at the one Zn, and up to 17% too large at three O. With semicore potentials, which we tried afterwards, its median miss was 18%. We found none at In or H, or in a film.", "series": "Quadrupole couplings: added H atoms in amorphous In₂O₃", "cell": {"name": "cell 6, site 162", "atoms_with_no_defect": "In72 O108", "side_Å": 13.45, "film's_density_g/cm³": 6.77}, "charge": "−1", "hydrogen_is": "H on metal", "atoms_within_4_Å_of_the_defect_or_described_below,_by_their_numbers_in_this_cell,_xyz_in_Å": "H 180: 0.00 0.00 0.00; In 31: 1.59 0.97 0.40; In 53: -1.16 1.02 -1.20; O 120: -0.70 -0.75 -2.23; O 157: 0.07 2.51 -0.16; O 92: 0.31 -2.36 0.92; O 130: 0.90 0.37 2.40; O 81: 2.10 0.37 -1.64; In 59: 1.30 -1.52 -2.10; O 100: -2.24 -0.74 1.79; O 162: -2.68 1.76 0.01; In 43: -1.78 -2.60 1.04; In 22: 1.76 -1.65 2.41; O 93: 3.23 -0.45 1.14; In 0: -1.08 -0.07 3.38; O 144: -2.96 -1.98 -0.65; O 132: -0.91 1.89 -3.10; In 40: -1.16 3.27 1.45; O 122: -1.83 1.80 2.85; In 64: -1.76 -2.67 -2.24; O 171: 0.17 -3.43 -1.88; O 102: 3.06 2.37 0.87", "about_this_form": ["This form is a minimum in r²SCAN, but not in HSE06. Relaxing it in HSE06 in our DFT code led to another structure, with a move of 0.7 Å. All values here, HSE06's included, are at r²SCAN's structure.", "This form came from a search for H on metal, which usually isn't the lowest at this charge: in r²SCAN a hydroxyl beside a metal–metal bond is often lower."], "nuclei": [{"nucleus": "²H of atom 180", "is": "an H on metal", "neighbours_(and_how_many_O_each_metal_has)": "In at 1.90 Å (5 O), In at 1.96 Å (4 O); nearest O at 2.46 and 2.52 Å", "C_Q_MHz": {"r²SCAN": 0.037, "LAK": 0.039, "HSE06": 0.039}, "η": {"r²SCAN": 0.6, "LAK": 0.6, "HSE06": 0.59}}, {"nucleus": "¹⁷O of atom 157", "is": "the most changed O within 4 Å", "neighbours_(and_how_many_O_each_metal_has)": "In at 2.08 Å (5 O), In at 2.16 Å (6 O), In at 2.20 Å (4 O), In at 2.24 Å (5 O)", "from_the_defect_Å": 2.52, "in_the_perfect_film": "In at 2.16 Å (5 O), In at 2.17 Å (5 O), In at 2.21 Å (5 O), In at 2.22 Å (6 O)", "moved_from_there_Å": 0.27, "in_the_perfect_film_in_r²SCAN": {"C_Q_MHz": 1.82, "η": 0.83}, "C_Q_MHz": {"r²SCAN": 1.54, "LAK": 1.42, "HSE06": 1.66}, "η": {"r²SCAN": 0.54, "LAK": 0.65, "HSE06": 0.49}}, {"nucleus": "¹¹⁵In of atom 31", "is": "the nearest metal to an H on metal", "neighbours": "O at 2.08, 2.19, 2.20, 2.24 and 2.29 Å; H at 1.90 Å; nearest metal In at 3.18 Å", "from_the_defect_Å": 1.9, "in_the_perfect_film": "O at 2.06, 2.11, 2.13, 2.17 and 2.26 Å; nearest metal In at 3.22 Å", "moved_from_there_Å": 0.13, "in_the_perfect_film_in_r²SCAN": {"C_Q_MHz": 91, "η": 0.74}, "C_Q_MHz": {"r²SCAN": -218, "LAK": -220, "HSE06": -230}, "η": {"r²SCAN": 0.55, "LAK": 0.54, "HSE06": 0.56}}], "other_atoms_within_4_Å": {"columns": "the atom (and its neighbours), its distance from the defect in Å, C_Q in MHz in the perfect film in r²SCAN, the same here in r²SCAN, LAK and HSE06, and η here in r²SCAN", "rows": ["In 53 (4 O and 1 H, was 5 O) 1.96 -302 218 216 229 0.91", "O 120 (In4) 2.46 -2.43 1.82 1.77 1.90 0.70", "O 92 (In3) 2.55 3.28 4.43 4.08 4.73 0.53", "O 130 (In4) 2.59 2.71 2.57 2.39 2.76 0.35", "O 81 (In3) 2.69 5.98 5.42 4.95 5.73 0.40", "In 59 (5 O) 2.90 257 265 263 278 0.32", "O 100 (In3) 2.96 4.57 5.20 4.80 5.47 0.51", "O 162 (In4) 3.21 -2.35 -2.44 -2.26 -2.58 0.59", "In 43 (5 O) 3.31 -215 -164 -164 -173 0.56", "In 22 (6 O) 3.41 124 106 105 111 0.67", "O 93 (In4) 3.45 2.48 2.58 2.38 2.75 0.70", "In 0 (6 O) 3.55 146 135 133 142 0.64", "O 144 (In3) 3.62 4.91 5.32 4.98 5.56 0.60", "O 132 (In4) 3.75 2.20 1.95 1.80 2.08 0.71", "In 40 (6 O) 3.76 -217 -257 -254 -272 0.59", "O 122 (In3) 3.83 3.28 3.50 3.21 3.73 0.26", "In 64 (5 O) 3.90 -177 -170 -166 -180 0.90", "O 171 (In4) 3.91 2.38 2.15 1.97 2.31 0.70", "O 102 (In3) 3.96 4.03 4.22 3.96 4.44 0.51"]}, "run_times": ["r²SCAN ground state, with core levels and field gradients, in VASP, 2 runs (180 to 181 atoms): 550 to 847 s each on 16 vCPUs (AMD EPYC).", "LAK ground state, with core levels and field gradients, in VASP (181 atoms): 698 s on 16 vCPUs (AMD EPYC).", "HSE06 ground state, with core levels and field gradients, in VASP (181 atoms): 4,779 s on 16 vCPUs (Intel Xeon)."]}